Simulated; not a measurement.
{"formula": "Bi12TiO20", "space_group": "I23", "property": "surface energy and band edges", "of": {"face": "(1 1 0)", "termination": "half a plane of Bi, with 3 O at 0.88 Å beneath it as cut"}, "method": {"name": "r²SCAN on a slab, with HSE06 for the band edges that are marked so", "program": "dft", "known_error": "In our tests on ten faces, ionisation energies were on average 0.4 eV off in HSE06 and 0.8 in r²SCAN, and up to 1.1 and 1.7 too low (MgO), and seven faces' affinities 0.3 and 0.4 eV off on average, and up to 0.9 and 1.2; the surface energy is untested."}, "notes": ["The band edges are the crystal's own, and leave out the face's states in the gap.", "The cut leaves half of one plane on each side, and a face that ends in a whole plane can have very different values.", "The cut breaks 10.8 Bi–O (2.22 to 2.63 Å) bonds per nm², for the two new faces together.", "The slab is bare and stoichiometric. A learned potential (PET-OMat) chose its cut and starting positions, from which r²SCAN relaxed it, with its middle held. A reconstruction may have been missed.", "The remaining notes are on the crystal's structure and ground state.", "With spin–orbit coupling a gap in r²SCAN is usually too narrow, so it needn't be nearer the real one than the gap without."], "caution": "The crystal's structure or ground state is in some doubt; see the notes after the results.", "structure": {"cell": {"a": 10.216}, "sites": [["Bi", "24f", 0.0159, 0.1769, 0.3189], ["Ti", "2a", 0, 0, 0], ["O", "8c", 0.1932, 0.1932, 0.1932], ["O", "8c", 0.3967, 0.3967, 0.3967], ["O", "24f", 0.0125, 0.3667, 0.7479]], "relaxed_in": "r²SCAN", "starting_structure": "a calculated one from the Materials Project", "slab": {"atoms": 99, "thickness_A": 21.7, "surface_cell": {"a": 8.85, "b": 8.85, "gamma": 109.5}}}, "values": {"surface_energy_J_per_m2": 0.55, "ionisation_energy_eV": 5.65, "electron_affinity_eV": 2.79, "ionisation_energy_hse06_eV": 6.11, "electron_affinity_hse06_eV": 2.58, "gap_at_face_eV": 2.74, "filled_surface_states_above_valence_top_eV": 0.12, "tensile_surface_stress_averaged_over_directions_N_per_m": -0.1, "outer_atoms_move_out_from_slab_middle_A": {"Bi": -0.28}}, "ground_state": {"method": "r²SCAN", "program": "dft", "energy_above_hull_meV_per_atom": 0, "magnetic_order": "none"}, "notes_on_the_results": {"notes": ["Relaxing forms new Bi–O bonds of 2.28 Å in place of severed ones.", "The values leave out spin–orbit coupling, which takes the crystal's gap from 2.86 to 2.57 eV, and can move both band edges.", "The remaining notes are on the crystal's structure and ground state.", "The ground state's band edges weren't searched for again with spin–orbit coupling, so its gap with that may be too wide.", "Without spin–orbit coupling, a wide gap in r²SCAN of an oxide of Bi is typically within about 10% of the measured edge of absorption."]}, "run_times": {"this_property": ["The learned potential PET-OMat, first guess at the structure, which DFT may not use (33 atoms): 10 s on 4 vCPUs (AMD EPYC).", "The learned potential PET-OMat, screening and relaxations of candidate slabs, 6 runs: from 9 s (at most 128 atoms) to 8.4 min (at most 200 atoms, 5 faces) on 16 vCPUs, summing to 20 min.", "r²SCAN relaxation in a fixed cell, 6 runs (cell with vacuum): from 32 s (66 atoms, 4 k-points, 7 steps) to 2.9 min (198 atoms, 2 k-points, 8 steps) on 16 vCPUs, summing to 9.7 min.", "r²SCAN single point, 18 runs: from 17 s (66 atoms, 4 k-points, cell with vacuum) to 16 min (165 atoms, 28 k-points, cell with vacuum) on 16 vCPUs, summing to 66 min.", "r²SCAN single point, 4 runs (33 atoms): from 32 s (32 k-points) to 63 s (36 k-points) on 4 vCPUs (AMD EPYC), summing to 3.3 min.", "r²SCAN single point with band energies, 3 runs (cell with vacuum): from 2.0 min (99 atoms, 4 k-points, bands at 14 k-points) to 15 min (198 atoms, 4 k-points, bands at 10 k-points) on 16 vCPUs, summing to 19 min.", "r²SCAN single point with band energies (33 atoms, 3×3×3 k-mesh, bands at 1 k-point): 19 s on 4 vCPUs (AMD EPYC).", "HSE06 single point with band energies (33 atoms, 3×3×3 k-mesh, bands at 2 k-points): 1.7 min on 16 vCPUs (AMD EPYC).", "HSE06 single point (132 atoms, 2 k-points, cell with vacuum): 2.5 h on 32 vCPUs (Intel Xeon).", "HSE06 single point, 2 runs (66 atoms, 4 k-points, cell with vacuum): 36 to 61 min each on 16 vCPUs (AMD EPYC).", "Together these used 136 vCPU-hours.", "These runs were for 6 cuts of its faces together."]}}